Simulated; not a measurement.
{"material": "amorphous SiO₂/largely crystalline HfO₂ with an oxide layer of 50% C and 50% Gd", "family": "dipole layers between amorphous silica and largely crystalline hafnia", "design": {"dopant": "Gd", "codopant": "C", "share": 50}, "added_cations_1e14_per_cm2": {"C": 3.63, "Gd": 3.63}, "method": "Learned potentials made this structure. NEP89 quenched the two films, and PET-MAD relaxed them, and then, with every mass set to 25 u, melted the middle of the stack at 5000 K, held it at 3200 K for 4.5 ps, cooled it to 1400 K in 9 ps and then to 100 K, and relaxed it. r²SCAN in VASP at 420 eV (PAW, Γ point, dipole correction) then relaxed it for up to 12 steps, towards 0.12 eV/Å. Atoms tagged 0 stayed where the potentials put them, and those tagged 2 moved as one body. A threshold shift is the vacuum step of a blank, which is the same stack with a layer of HfO₂, less this stack's. The learned potential is poor for open 4f shells, so it melted Y in place of Gd, and only the DFT relaxation tells the two apart. There Gd is trivalent, with its 4f electrons held in the core, so their levels are left out of the gap. In trials with C alone, no chain of bonds joined the silica to the hafnia in 12 of 16 cells. The shift of such a cell is that of two separate faces with the oxide between them, and not of a bonded gate stack. About half of the carbon was free CO₂. Our DFT code has no PAW file of Eu, Gd or Yb with 4f in the core, so VASP calculated these cells. The undoped ones are our DFT code's.", "check_against_measurements": "This method missed its check: for six elements, differences between mean shifts were 0.32 V off, where 0.25 was allowed and predicting no change gives 0.44. That supports a large change's direction, and not its size. The other quantities are unchecked. No measured shift was compared for C. Measured with Gd alone, in other stacks: about −0.35 V from a cap of unknown dose, though +0.11 V without the gate's silicon overlayer (Caraveo-Frescas et al., Applied Physics Letters, 2012).", "limits": "There is no silicon channel, gate metal or fixed charge, and the layer was put at the interface by hand. The potentials have no explicit long-range electrostatics. PET-MAD's energies favour large dipoles more than r²SCAN's do, so it probably exaggerates differences between layers. The slab's free faces can set its gap. The melt's height is fixed by an assumed volume for each oxide, which the added thickness mostly repeats.", "note": "This is one small glass. Its step scatters from glass to glass by 0.6 to 1.2 V, depending on the layer, so only the mean of many is a prediction. A state's shares are of its weight inside VASP's PAW spheres, and another division would give other shares.", "zero_of_the_shifts": "The blank only adds HfO₂ to HfO₂, which should shift nothing, yet its vacuum step lies 0.26 ± 0.05 V from that of the stack with no layer, for an unknown cause. So the zero of these shifts is unsure by about that much, and those from the blank were mostly more negative than the measured ones.", "threshold_shift_of_all_cells_V": {"mean": -0.53, "standard_error": 0.09, "cells": 125, "mean_from_the_stack_with_no_layer": -0.276}, "r2SCAN": {"vacuum_step_hafnia_less_silica_eV": -0.231, "slab_gap_eV": 4.076, "highest_filled_state_shares": {"O": 0.95, "Si": 0.0, "Hf": 0.05, "C": 0.0, "Gd": 0.0}, "lowest_empty_state_shares": {"O": 0.64, "Si": 0.35, "Hf": 0.0, "C": 0.0, "Gd": 0.01}, "threshold_shift_V": -1.429, "largest_force_left_eV_per_angstrom": 0.236, "dopants": {"C": {"effective_coordination_number": 2.63, "oxygen_bond_angstrom": 1.256, "share_of_its_oxygens_on_Si": 0.0, "share_of_its_oxygens_on_Hf": 0.27}, "Gd": {"effective_coordination_number": 5.47, "oxygen_bond_angstrom": 2.296, "share_of_its_oxygens_on_Si": 0.17, "share_of_its_oxygens_on_Hf": 0.56}}, "Si_O_Si_bridges": 46, "oxygens_on_one_Si": 3, "O_O_bonds": 0}, "structure_from_the_learned_potentials": {"cell_angstrom": [10.5, 10.5, 30.0], "elements": "O O O O O O Si O O O O Si O Si O O O O O O Si Si O O O Si O O Si Si O O Si O O O Si Si O O O Si O Si O Si O O O O O Si Si Si O O Si Si O Si O Si O Si O O O Si O O O Si O Hf Hf O O Hf O Hf Hf O O Hf O O Hf O O O O O Hf Hf Hf O O O O O O Hf O Hf O O O Hf O Hf O Hf Hf Hf O O Hf O O O O O O Hf O O O O O O O O Hf O O O Hf Hf O O Hf Hf O O O C O O O C O O O O Gd C O Gd Gd Gd O O O O C O", "tags": "0111001010010010101010111001010000101100101101000110011100100100110111011222112211222222211111112221222212221112211111212111122211211221212221111111111111111111111111", "positions_angstrom": [[5.513, 0.102, 5.64], [9.714, 0.657, 9.966], [0.052, 6.438, 12.262], [6.198, 7.024, 10.421], [1.048, 9.253, 6.403], [4.401, 6.578, 8.528], [4.258, 3.99, 9.625], [0.268, 1.223, 5.598], [5.643, 1.098, 12.559], [9.171, 1.807, 7.585], [7.974, 6.078, 5.47], [4.487, 1.817, 13.477], [6.774, 4.021, 6.449], [9.333, 6.546, 8.212], [8.147, 0.274, 12.077], [2.059, 8.61, 8.717], [9.722, 8.826, 11.262], [5.366, 3.629, 8.53], [9.376, 6.644, 9.837], [2.837, 3.448, 9.09], [5.128, 7.7, 9.452], [8.251, 4.642, 6.249], [4.454, 3.562, 13.509], [8.022, 6.982, 12.188], [4.261, 5.632, 15.025], [6.03, 10.327, 8.654], [4.247, 4.987, 6.486], [6.338, 0.149, 10.197], [10.263, 1.562, 8.737], [2.525, 8.761, 10.257], [8.074, 7.434, 7.657], [4.642, 2.486, 6.231], [9.298, 1.867, 5.965], [9.106, 3.44, 5.527], [0.335, 0.52, 12.37], [2.879, 0.58, 6.139], [6.564, 10.469, 11.811], [1.589, 6.118, 11.78], [4.71, 0.629, 8.113], [7.489, 8.835, 5.544], [3.052, 1.155, 13.029], [4.408, 0.924, 6.523], [1.939, 7.526, 11.083], [1.87, 0.908, 11.934], [7.22, 0.104, 7.6], [4.253, 5.289, 13.378], [5.75, 8.758, 8.417], [9.016, 5.047, 7.638], [2.831, 7.26, 6.583], [1.81, 2.347, 11.213], [2.25, 10.215, 10.891], [1.318, 0.357, 6.519], [1.547, 7.996, 7.309], [1.53, 3.453, 10.097], [2.749, 5.73, 12.855], [1.42, 4.931, 10.692], [7.268, 7.373, 6.224], [4.265, 6.544, 6.906], [6.222, 8.928, 12.278], [5.257, 3.793, 6.918], [1.049, 0.831, 8.056], [6.44, 7.31, 12.008], [5.643, 7.14, 6.264], [7.098, 10.354, 5.988], [4.493, 4.536, 11.025], [4.12, 8.56, 10.353], [0.276, 7.023, 7.592], [9.609, 10.441, 11.436], [5.451, 6.332, 12.867], [0.222, 3.028, 9.272], [8.124, 0.929, 5.327], [9.414, 7.224, 11.374], [0.233, 2.186, 18.883], [0.391, 1.883, 24.243], [0.392, 7.138, 24.241], [5.644, 3.036, 24.664], [7.547, 2.218, 18.903], [5.67, 3.43, 19.201], [9.146, 8.287, 24.666], [9.143, 9.723, 23.137], [0.37, 0.871, 20.569], [9.118, 9.952, 20.885], [2.137, 8.285, 24.667], [7.391, 7.139, 24.246], [7.391, 0.633, 22.656], [3.891, 0.633, 22.654], [2.142, 4.472, 23.144], [5.642, 8.287, 24.673], [9.142, 5.845, 24.614], [5.608, 4.74, 20.951], [3.824, 2.254, 19.031], [3.94, 7.447, 18.696], [5.644, 8.789, 19.241], [2.145, 8.727, 19.289], [7.395, 0.878, 20.515], [0.119, 6.684, 15.345], [7.395, 3.36, 22.85], [3.892, 5.885, 22.659], [0.395, 5.876, 22.661], [0.456, 10.106, 18.956], [0.393, 3.35, 22.852], [3.891, 7.136, 24.245], [5.639, 0.595, 24.611], [2.141, 9.72, 23.136], [5.652, 2.918, 17.216], [0.392, 8.6, 22.843], [2.144, 5.843, 24.616], [5.643, 4.476, 23.14], [0.373, 7.586, 19.011], [3.868, 0.905, 20.552], [3.147, 9.187, 15.149], [5.641, 9.724, 23.142], [9.146, 4.474, 23.143], [7.349, 6.159, 20.515], [5.587, 7.268, 20.683], [9.13, 7.226, 20.75], [2.136, 3.464, 19.289], [5.686, 9.992, 20.977], [2.14, 3.032, 24.672], [1.741, 0.154, 16.102], [3.892, 3.358, 22.855], [9.147, 2.03, 20.885], [2.194, 4.726, 20.946], [3.933, 6.073, 20.444], [3.907, 4.731, 18.896], [9.141, 0.593, 24.61], [3.893, 8.607, 22.857], [0.391, 0.626, 22.658], [7.422, 4.736, 19.072], [5.681, 2.005, 20.678], [7.391, 5.886, 22.662], [0.005, 8.78, 14.364], [9.129, 8.653, 19.254], [9.142, 3.035, 24.669], [5.64, 5.845, 24.614], [5.416, 9.202, 17.161], [7.392, 1.889, 24.239], [0.406, 6.147, 20.52], [7.391, 8.607, 22.855], [2.14, 0.59, 24.608], [3.891, 1.885, 24.24], [9.116, 3.501, 19.47], [2.05, 2.019, 20.751], [7.687, 8.871, 15.554], [4.801, 1.564, 15.048], [1.344, 3.218, 16.021], [7.263, 10.154, 18.888], [0.341, 4.702, 19.106], [9.321, 9.187, 17.09], [8.395, 9.576, 16.231], [3.836, 9.986, 19.161], [2.24, 8.692, 17.076], [8.317, 0.438, 16.189], [7.395, 7.6, 18.965], [6.202, 0.784, 16.855], [0.046, 7.726, 14.851], [9.129, 4.747, 21.046], [4.065, 3.562, 15.922], [4.186, 7.639, 16.443], [10.418, 0.808, 17.133], [0.16, 2.793, 16.132], [2.225, 7.241, 20.672], [1.946, 3.435, 14.943], [2.104, 3.389, 17.123], [2.365, 9.557, 16.073], [2.059, 9.967, 20.992]]}, "structure_after_r2SCAN": {"cell_angstrom": [10.5, 10.5, 30.0], "elements": "O O O O O O Si O O O O Si O Si O O O O O O Si Si O O O Si O O Si Si O O Si O O O Si Si O O O Si O Si O Si O O O O O Si Si Si O O Si Si O Si O Si O Si O O O Si O O O Si O Hf Hf O O Hf O Hf Hf O O Hf O O Hf O O O O O Hf Hf Hf O O O O O O Hf O Hf O O O Hf O Hf O Hf Hf Hf O O Hf O O O O O O Hf O O O O O O O O Hf O O O Hf Hf O O Hf Hf O O O C O O O C O O O O Gd C O Gd Gd Gd O O O O C O", "tags": "0111001010010010101010111001010000101100101101000110011100100100110111011222112211222222211111112221222212221112211111212111122211211221212221111111111111111111111111", "positions_angstrom": [[5.513, 0.102, 5.64], [9.724, 0.656, 9.964], [0.029, 6.371, 12.212], [6.211, 7.019, 10.39], [1.048, 9.253, 6.403], [4.401, 6.578, 8.528], [4.248, 4.012, 9.611], [0.268, 1.223, 5.598], [5.665, 1.064, 12.516], [9.171, 1.807, 7.585], [7.974, 6.078, 5.47], [4.445, 1.754, 13.36], [6.774, 4.021, 6.449], [9.333, 6.546, 8.212], [8.148, 0.224, 12.058], [2.059, 8.61, 8.717], [9.708, 8.793, 11.211], [5.366, 3.629, 8.53], [9.361, 6.614, 9.824], [2.837, 3.448, 9.09], [5.125, 7.704, 9.454], [8.251, 4.642, 6.249], [4.432, 3.457, 13.319], [8.022, 6.95, 12.171], [4.147, 5.498, 14.791], [6.03, 10.327, 8.654], [4.247, 4.987, 6.486], [6.348, 0.146, 10.184], [10.263, 1.562, 8.737], [2.507, 8.769, 10.251], [8.074, 7.434, 7.657], [4.642, 2.486, 6.231], [9.298, 1.867, 5.965], [9.106, 3.44, 5.527], [0.316, 0.462, 12.363], [2.879, 0.58, 6.139], [6.57, 10.43, 11.796], [1.555, 6.111, 11.696], [4.71, 0.629, 8.113], [7.489, 8.835, 5.544], [3.057, 1.088, 12.851], [4.408, 0.924, 6.523], [1.884, 7.553, 11.07], [1.812, 0.9, 11.865], [7.22, 0.104, 7.6], [4.245, 5.165, 13.144], [5.75, 8.758, 8.417], [9.016, 5.047, 7.638], [2.831, 7.26, 6.583], [1.7, 2.358, 11.178], [2.177, 10.239, 10.782], [1.318, 0.357, 6.519], [1.547, 7.996, 7.309], [1.49, 3.467, 10.056], [2.733, 5.666, 12.694], [1.389, 4.976, 10.552], [7.268, 7.373, 6.224], [4.265, 6.544, 6.906], [6.212, 8.895, 12.233], [5.257, 3.793, 6.918], [1.049, 0.831, 8.056], [6.448, 7.282, 11.987], [5.643, 7.14, 6.264], [7.098, 10.354, 5.988], [4.491, 4.551, 11.018], [4.1, 8.544, 10.359], [0.276, 7.023, 7.592], [9.601, 10.402, 11.417], [5.448, 6.286, 12.789], [0.205, 3.05, 9.201], [8.124, 0.929, 5.327], [9.402, 7.196, 11.358], [-0.033, 1.998, 18.36], [0.116, 1.728, 23.681], [0.117, 6.982, 23.679], [5.369, 2.881, 24.103], [7.351, 1.964, 18.333], [5.398, 3.323, 18.741], [8.87, 8.132, 24.104], [8.867, 9.568, 22.576], [0.104, 0.686, 20.028], [8.87, 9.796, 20.365], [1.861, 8.13, 24.106], [7.116, 6.984, 23.684], [7.116, 0.478, 22.095], [3.616, 0.478, 22.093], [1.867, 4.317, 22.583], [5.367, 8.132, 24.112], [8.867, 5.69, 24.053], [5.312, 4.593, 20.423], [3.56, 2.078, 18.43], [3.674, 7.286, 18.196], [5.385, 8.608, 18.762], [1.857, 8.556, 18.76], [7.159, 0.702, 20.004], [-0.162, 6.1, 15.383], [7.12, 3.204, 22.288], [3.616, 5.73, 22.098], [0.12, 5.721, 22.1], [0.166, 9.909, 18.424], [0.118, 3.195, 22.29], [3.616, 6.98, 23.684], [5.364, 0.44, 24.05], [1.865, 9.565, 22.574], [5.57, 2.967, 16.804], [0.116, 8.445, 22.281], [1.869, 5.688, 24.054], [5.368, 4.321, 22.578], [0.097, 7.4, 18.496], [3.6, 0.743, 19.992], [2.856, 9.021, 14.625], [5.366, 9.569, 22.58], [8.87, 4.319, 22.582], [7.087, 5.99, 19.997], [5.306, 7.09, 20.172], [8.856, 7.056, 20.227], [1.833, 3.282, 18.762], [5.41, 9.838, 20.444], [1.864, 2.877, 24.111], [1.423, -0.032, 15.596], [3.617, 3.203, 22.293], [8.887, 1.87, 20.366], [1.932, 4.562, 20.385], [3.644, 5.922, 19.901], [3.64, 4.552, 18.33], [8.865, 0.438, 24.048], [3.617, 8.452, 22.295], [0.116, 0.471, 22.096], [7.162, 4.522, 18.608], [5.426, 1.82, 20.1], [7.115, 5.731, 22.1], [-0.122, 8.179, 14.313], [8.844, 8.462, 18.75], [8.867, 2.88, 24.108], [5.365, 5.69, 24.052], [5.237, 9.091, 16.732], [7.117, 1.734, 23.677], [0.129, 5.976, 19.983], [7.116, 8.452, 22.293], [1.865, 0.435, 24.046], [3.616, 1.73, 23.679], [8.858, 3.311, 18.948], [1.792, 1.842, 20.188], [7.47, 8.451, 14.96], [4.591, 1.458, 14.928], [1.044, 3.044, 15.492], [7.051, 9.929, 18.442], [0.063, 4.511, 18.602], [8.952, 8.918, 16.623], [8.062, 9.228, 15.679], [3.558, 9.805, 18.65], [1.968, 8.512, 16.567], [7.953, 0.093, 15.583], [7.112, 7.397, 18.468], [6.046, 0.742, 16.59], [-0.162, 7.14, 14.856], [8.866, 4.588, 20.504], [3.799, 3.509, 15.761], [4.017, 7.539, 15.943], [10.048, 0.592, 16.596], [-0.133, 2.58, 15.565], [1.95, 7.075, 20.134], [1.717, 3.255, 14.453], [1.713, 3.294, 16.648], [2.067, 9.377, 15.558], [1.773, 9.807, 20.439]]}, "run_times": ["melt and quench of 2 cells with the learned potential PET-MAD, 64 runs (166 atoms): 3,452 to 7,091 s each on 4 vCPUs (AMD EPYC).", "r²SCAN relaxation in VASP, 126 runs (166 atoms): 1,033 to 8,499 s each on 16 vCPUs (AMD EPYC, Intel Xeon).", "HSE06 single point in VASP, 4 runs (166 atoms): 1,476 to 3,916 s each on 16 vCPUs (AMD EPYC)."]}